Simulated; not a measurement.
{"formula": "CsTlPb2Cl6", "space_group": "Amm2", "property": "band gap", "method": {"name": "HSE06, without phonons or spin–orbit coupling, but for the values that name the coupling", "program": "dft", "known_error": "In our tests on 56 compounds of Tl, Pb or Bi, HSE06 without spin–orbit coupling missed the measured gap by 0.5 eV on average, and was usually too wide."}, "notes": ["The change that spin–orbit coupling makes to the gap is from HSE06 made self-consistent with it.", "If this is a halide perovskite, its gap with the coupling is far too narrow: in our tests by 0.5 eV with germanium, and in static cubic cells by 1.1 to 2.1 with tin and 1.5 with lead.", "Coordinates of k are in the reciprocal axes of the conventional cell."], "caution": "The crystal's structure or ground state is in some doubt; see the notes after the results.", "structure": {"cell": {"a": 5.67, "b": 10.913, "c": 10.903}, "sites": [["Cs", "2a", 0, 0, 0], ["Tl", "2a", 0, 0, 0.4397], ["Pb", "4e", 0.5, 0.2436, 0.727], ["Cl", "2b", 0.5, 0, 0.2895], ["Cl", "2b", 0.5, 0, 0.6338], ["Cl", "4d", 0, 0.2277, 0.2496], ["Cl", "4e", 0.5, 0.1795, 0.979]], "relaxed_in": "r²SCAN+rVV10", "starting_structure": "a calculated one, made by putting other elements into a structure from the Materials Project or the Crystallography Open Database and relaxing it with the learned potential PET-OMat"}, "values": {"band_gap_eV": 3.21, "gap_type": "direct", "valence_top_at": "zone-boundary point k = (0.5, 0, 0)", "conduction_bottom_at": "zone-boundary point k = (0.5, 0, 0)", "least_direct_gap_eV": 3.21, "band_gap_with_spin_orbit_eV": 2.17, "least_direct_gap_with_spin_orbit_eV": 2.17}, "ground_state": {"method": "r²SCAN+rVV10", "program": "dft", "energy_above_hull_meV_per_atom": 53, "band_gap_eV": 2.82, "band_gap_with_spin_orbit_eV": 1.79, "magnetic_order": "none"}, "notes_on_the_results": {"notes": ["The remaining notes are on the crystal's structure and ground state.", "The crystal's relaxation moved far from the starting structure."]}, "run_times": {"this_property": ["HSE06 single point with band energies, 2 runs (10 atoms): 16 s (3×3×3 k-mesh, bands at 2 k-points) and 36 s (36 k-points, bands at 5 k-points) on 16 vCPUs.", "HSE06+SOC single point with band energies (10 atoms, 3×3×3 k-mesh, bands at 2 k-points): 75 s on 16 vCPUs (AMD EPYC 9R45).", "Together these used 34 vCPU-minutes."]}}